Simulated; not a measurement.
{"formula": "SrYAgSe2S", "space_group": "Cmcm", "property": "effective masses", "method": {"name": "r²SCAN without spin–orbit coupling or phonons, as the bare bands' conductivity masses, averaged over each edge's carriers at 300 K", "program": "The DFT code and BoltzTraP2 26.3.1", "known_error": "In our tests against HSE06 with spin–orbit coupling, r²SCAN's mean masses were 8% off for the electrons of 12 semiconductors and 13% off for the holes of nine, which were mostly too light."}, "notes": ["A carrier's mass is the harmonic mean over directions.", "The distance to the next band is the least at one k-point, among the states within 0.1 eV of the edge.", "Coordinates of k are in the reciprocal axes of the conventional cell.", "The remaining notes are on the crystal's structure and ground state.", "r²SCAN puts Cu's and Ag's filled d levels too high, so such a compound's gap is typically 0.6 to 1.1 eV too narrow, and can close."], "structure": {"cell": {"a": 4.161, "b": 13.646, "c": 10.41}, "sites": [["Ag", "4c", 0, 0.4753, 0.25], ["Sr", "4c", 0, 0.7426, 0.25], ["Y", "4a", 0, 0, 0], ["Se", "8f", 0, 0.3572, 0.0538], ["S", "4c", 0, 0.0826, 0.25]], "relaxed_in": "r²SCAN", "starting_structure": "a calculated one from the Open Quantum Materials Database"}, "values": {"electron_mass_mₑ": 0.67, "electron_masses_by_direction_mₑ": {"along a": 0.42, "along b": 0.8, "along c": 1.1}, "electron_density_of_states_mass_mₑ": 0.7, "effective_density_of_conduction_states_at_300_K_per_cm3": 1.5e+19, "conduction_bottom_at": "zone-boundary point k = (0, 1, 0)", "distance_to_the_next_conduction_band_eV": 0.26, "hole_mass_mₑ": 0.82, "hole_masses_by_direction_mₑ": {"along a": 0.53, "along b": 1.0, "along c": 1.2}, "hole_density_of_states_mass_mₑ": 0.93, "effective_density_of_valence_states_at_300_K_per_cm3": 2.3e+19, "valence_top_at": "Γ", "distance_to_the_next_valence_band_eV": 0.0}, "ground_state": {"method": "r²SCAN", "program": "dft", "energy_above_hull_meV_per_atom": 19, "magnetic_order": "none"}, "run_times": {"this_property": ["r²SCAN single point with band energies (12 atoms, 48 k-points, bands at 42 k-points): 20 s on 4 vCPUs (AMD EPYC).", "r²SCAN single point with band energies, 5 runs (12 atoms, 48 k-points): from 16 s (bands at 109 k-points) to 33 s (bands at 320 k-points) on 16 vCPUs, summing to 1.9 min.", "BoltzTraP2, band interpolation and Boltzmann transport (12 atoms, 6 bands, 515 irreducible k-points): 10 s on 4 vCPUs (AMD EPYC).", "Together these used 33 vCPU-minutes."]}}